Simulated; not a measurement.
{"formula": "Li7NbO6", "space_group": "R3", "property": "point defect", "of": {"defect": "O vacancy", "site_is_one_of": [["O", "9b", 0.0486, 0.6771, 0.095], ["O", "9b", 0.0549, 0.3531, 0.932]]}, "method": {"name": "HSE06 supercell at one k-point, with the atoms held where r²SCAN left them after a search in PBEsol, and corrected for its size", "program": "VASP 6.6.1, with our DFT code for the band gap and the permittivities, and pydefect 0.10.1 for the correction", "known_error": "Seven anion vacancies' levels were 0.5 eV from measured ones on average."}, "notes": ["Charges from +2 to −2 were calculated, in a supercell of 84 atoms whose images lie 9.7 Å apart. There, at one mean-value k-point, away from Γ, VASP relaxed twelve defect structures with PBEsol, and then, with r²SCAN, the best at each charge that the defect held. A relaxation stops, often at its first step in the second functional, once it is predicted to gain under 4 meV more in the first or 8 meV in the second, and that gain is counted. One that runs out of steps may have up to 50 meV left. The size correction (after Kumagai and Oba) uses a static permittivity of 12.5 to 15.8 by axis.", "The remaining notes are on the crystal's structure and ground state.", "In a wide-gap oxide of Ti, V, Nb, Ta, Mo or W, the gap in r²SCAN is typically 0 to 15% below the measured edge of absorption, by our tests."], "caution": "Some of these results are doubtful; see the notes after them.", "values": {"host_band_gap_eV": 5.36, "stable_charges": [2, 1, 0, -1], "transition_levels": [{"charges": "+2/+1", "above_valence_band_eV": 3.35, "below_conduction_band_eV": 2.01}, {"charges": "+1/0", "above_valence_band_eV": 4.09, "below_conduction_band_eV": 1.27}, {"charges": "0/-1", "above_valence_band_eV": 4.63, "below_conduction_band_eV": 0.73}]}, "structure": {"cell": {"a": 5.516, "c": 14.576}, "sites": [["Li", "3a", 0, 0, 0], ["Li", "9b", 0.0065, 0.3886, 0.4619], ["Li", "9b", 0.0151, 0.7278, 0.5645], ["Nb", "3a", 0, 0, 0.3477], ["O", "9b", 0.0486, 0.6771, 0.095], ["O", "9b", 0.0549, 0.3531, 0.932]], "relaxed_in": "r²SCAN", "starting_structure": "a calculated one from the Materials Project"}, "ground_state": {"method": "r²SCAN", "program": "our DFT code", "energy_above_hull_meV_per_atom": 39, "magnetic_order": "none"}, "notes_on_the_results": {"notes": ["The perfect crystal gains by a distortion that a defect or a carrier set off in another calculation, so it is probably unstable at 0 K, and these numbers are for the undistorted form.", "VASP then ran HSE06 on four of the defect's structures and on the perfect cell, with the atoms held. Those are the states that were stable in r²SCAN or might become so, and the hybrid hasn't tested any other charge. The valence-band top is the perfect cell's highest level, moved by r²SCAN's step from its k-point to the true top, and the gap of 5.4 eV is HSE06's by our DFT code.", "As the Fermi level rises through the gap, the defect's charge goes from +2 to +1, then 0, then −1. (+2/+1) lies 3.35 eV above the valence-band top and 2.01 eV below the conduction-band bottom. (+1/0) lies 4.09 eV above the valence-band top and 1.27 eV below the conduction-band bottom. (0/−1) lies 4.63 eV above the valence-band top and 0.73 eV below the conduction-band bottom.", "Counting from the valence-band top, the study from r²SCAN's energies, in the same gap, has (+2/+1) at 3.24 eV; (+1/0) at 4.10 eV; (0/−1) at 4.71 eV.", "At a charge of +2, its 4 nearest Li (at first 1.86 to 2.00 Å away) move by 0.2 to 0.9 Å outwards, and its nearest Nb (at first 1.98 Å away) moves about 0.3 Å outwards. At a charge of +1, with one unpaired electron and 45% of the atoms' spin on one Nb, its 4 nearest Li (at first 1.86 to 2.00 Å away) move by up to 0.8 Å outwards, and its nearest Nb (at first 1.98 Å away) moves about 0.15 Å outwards. At a charge of 0, its 4 nearest Li (at first 1.86 to 2.00 Å away) move about 0.05 Å outwards, and its nearest Nb (at first 1.98 Å away) moves about 0.05 Å outwards. At a charge of −1, with one unpaired electron and 83% of the atoms' spin on one Nb, its 4 nearest Li (at first 1.86 to 2.00 Å away) move about 0.05 Å outwards, and its nearest Nb (at first 1.98 Å away) moves about 0.05 Å inwards.", "It didn't settle on every site, so a lower one may have been missed.", "In the study in r²SCAN, the last electron at a charge of −1 is bound hardly more deeply, if at all, than one that traps itself in the perfect crystal, which gains 0.83 eV with its self-interaction avoided. So it may belong or pass to the host, and that charge may not be stable. In such a compound of Nb, HSE06's gap may be too wide as well as too narrow, and the levels' depths err with it."]}, "run_times": {"this_property": ["Our DFT code, r²SCAN single point (14 atoms, 4×4×4 k-mesh): 5 s on 4 vCPUs (Intel Xeon Platinum 8124M).", "Our DFT code, HSE06 single point with band energies (14 atoms, 50 k-points, bands at 4 k-points): 50 s on 16 vCPUs (Intel Xeon).", "Our DFT code, r²SCAN single point with band energies (14 atoms, 196 k-points, bands at 4 k-points): 6 s on 4 vCPUs (AMD EPYC 9R45).", "Our DFT code, r²SCAN DFPT Γ-point phonons, permittivity and Born charges with their ground state (14 atoms, 4×4×4 k-mesh, further k-points of its own for the field's response): 20 s on 16 vCPUs (AMD EPYC).", "pydefect, finite-size charge corrections, 16 runs: 2 to 3 s each on 4 vCPUs, summing to 34 s.", "Its runs, timed or not, include those on the perfect crystal, and the semilocal search for the defect's structures."]}}